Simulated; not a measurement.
{"series": "Binding of L, with a charge of −4, to give Ru(III) with 1 × L, at a net charge of −1", "what_changes": "the ligand L", "about": "These values are gathered from the members' own records, and the series may have further members that aren't given here. A pair of members is compared in the methods that have both. The methods disagree on it if two put it in opposite orders, each by more than any stated margin, and it's otherwise too close to tell if one is within that margin. Signs are counted likewise. A percentage is null where the mean size is within the margin. Agreement between methods doesn't show that they're right.", "quantities": [{"quantity": "log₁₀ K of binding, with 12 outer waters", "methods_and_checks": ["Single points in def2-TZVPD and SMD water, with any CCSD(T) in a local approximation (DLPNO) and near its basis limit, on B3LYP-D4's structures and vibrations of the lowest forms that a learned potential proposed, at 25 °C. Any CCSD(T) has ωB97M-V's outer waters. All methods share their arrangements, which scatter by about 6 kJ/mol a solute, so small differences between members may be chance. Against 553 binding constants that were measured, or follow from measured constants, ωB97M-V's values with 12 outer waters were 2.5 powers of ten off on average (50% of their mean size), with a mean error of +1.8. The other methods' average misses were: PBE0-D3(BJ) 3.3, r²SCAN-D4 2.9, CCSD(T) 2.5 (on 131). Between like-charged cases that differ only in the ion or the ligand, the 2741 changes were off by 67% of their measured mean size, and 92% of the 1754 of a power of ten or more had the right sign. Within one oxidation state, the 2708 changes were off by 67% of their measured mean size, and 92% of the 1736 of a power of ten or more had the right sign. The check of ωB97M-V, whose marks were 2 powers of ten, 50% and 85%, was missed."], "members": [{"member": "1-hydroxyethane-1,1-diphosphonate, as C₂H₄O₇P₂⁴⁻", "note": "[Ru(H₂O)₆]³⁺ + C₂H₄O₇P₂⁴⁻ ⇌ [Ru(C₂H₅O₇P₂)(OH)(H₂O)₃]⁻ + 2 H₂O.", "ωB97M-V": 22.9, "PBE0-D3(BJ)": 24.3, "r²SCAN-D4": 22.8}, {"member": "ethylenediaminetetraacetate, as C₁₀H₁₂N₂O₈⁴⁻", "note": "[Ru(H₂O)₆]³⁺ + C₁₀H₁₂N₂O₈⁴⁻ ⇌ [Ru(C₁₀H₁₂N₂O₈)(H₂O)]⁻ + 5 H₂O. Its record lists a doubt.", "ωB97M-V": 42.8, "PBE0-D3(BJ)": 47.4, "r²SCAN-D4": 47.4}, {"member": "pyrophosphate, as P₂O₇⁴⁻", "note": "[Ru(H₂O)₆]³⁺ + P₂O₇⁴⁻ ⇌ [Ru(P₂O₇)(H₂O)₄]⁻ + 2 H₂O.", "ωB97M-V": 19.2, "PBE0-D3(BJ)": 19.7, "r²SCAN-D4": 18.7}], "agreement": {"margin": 0.5, "all methods": {"on_each_member's_sign": {"agree": 3, "disagree": 0}, "on_each_pair's_order": {"agree": 3, "disagree": 0}}, "PBE0-D3(BJ) against ωB97M-V": {"on_each_member's_sign": {"agree": 3, "disagree": 0}, "on_each_pair's_order": {"agree": 3, "disagree": 0}, "mean_difference": 2.17, "mean_absolute_difference_as_percent_of_the_mean_size": 7.7, "mean_absolute_difference_in_changes_between_members_as_percent_of_their_mean_size": 17.4}, "r²SCAN-D4 against ωB97M-V": {"on_each_member's_sign": {"agree": 3, "disagree": 0}, "on_each_pair's_order": {"agree": 3, "disagree": 0}, "mean_difference": 1.33, "mean_absolute_difference_as_percent_of_the_mean_size": 6.1, "mean_absolute_difference_in_changes_between_members_as_percent_of_their_mean_size": 21.6}}}, {"quantity": "log₁₀ K of binding, with no outer waters", "methods_and_checks": ["Single points in def2-TZVPD and SMD water, with any CCSD(T) in a local approximation (DLPNO) and near its basis limit, on B3LYP-D4's structures and vibrations of the lowest forms that a learned potential proposed, at 25 °C. Each species' form was chosen by ωB97M-V, allowing for outer waters, and so needn't be its lowest without them, or in another method. Against 553 binding constants that were measured, or follow from measured constants, ωB97M-V's values with no outer waters were 9.3 powers of ten off on average (185% of their mean size), with a mean error of +9.3. The other methods' average misses were: PBE0-D3(BJ) 10.0, r²SCAN-D4 10.1, LC-ωPBE-D3(BJ) 10.4, CCSD(T) 9.1 (on 188). Between like-charged cases that differ only in the ion or the ligand, the 2741 changes were off by 121% of their measured mean size, and 93% of the 1754 of a power of ten or more had the right sign. Within one oxidation state, the 2708 changes were off by 120% of their measured mean size, and 93% of the 1736 of a power of ten or more had the right sign. The check of ωB97M-V, whose marks were 2 powers of ten, 50% and 85%, was missed."], "members": [{"member": "1-hydroxyethane-1,1-diphosphonate, as C₂H₄O₇P₂⁴⁻", "note": "[Ru(H₂O)₆]³⁺ + C₂H₄O₇P₂⁴⁻ ⇌ [Ru(C₂H₅O₇P₂)(OH)(H₂O)₃]⁻ + 2 H₂O.", "ωB97M-V": 53.1, "PBE0-D3(BJ)": 56.0, "r²SCAN-D4": 56.4, "LC-ωPBE-D3(BJ)": 53.7}, {"member": "ethylenediaminetetraacetate, as C₁₀H₁₂N₂O₈⁴⁻", "note": "[Ru(H₂O)₆]³⁺ + C₁₀H₁₂N₂O₈⁴⁻ ⇌ [Ru(C₁₀H₁₂N₂O₈)(H₂O)]⁻ + 5 H₂O. Its record lists a doubt.", "ωB97M-V": 74.4, "PBE0-D3(BJ)": 77.8, "r²SCAN-D4": 78.5, "LC-ωPBE-D3(BJ)": 77.7}, {"member": "pyrophosphate, as P₂O₇⁴⁻", "note": "[Ru(H₂O)₆]³⁺ + P₂O₇⁴⁻ ⇌ [Ru(P₂O₇)(H₂O)₄]⁻ + 2 H₂O.", "ωB97M-V": 48.9, "PBE0-D3(BJ)": 51.3, "r²SCAN-D4": 52.1, "LC-ωPBE-D3(BJ)": 49.3}], "agreement": {"margin": 0.5, "all methods": {"on_each_member's_sign": {"agree": 3, "disagree": 0}, "on_each_pair's_order": {"agree": 3, "disagree": 0}}, "PBE0-D3(BJ) against ωB97M-V": {"on_each_member's_sign": {"agree": 3, "disagree": 0}, "on_each_pair's_order": {"agree": 3, "disagree": 0}, "mean_difference": 2.9, "mean_absolute_difference_as_percent_of_the_mean_size": 4.9, "mean_absolute_difference_in_changes_between_members_as_percent_of_their_mean_size": 3.9}, "r²SCAN-D4 against ωB97M-V": {"on_each_member's_sign": {"agree": 3, "disagree": 0}, "on_each_pair's_order": {"agree": 3, "disagree": 0}, "mean_difference": 3.53, "mean_absolute_difference_as_percent_of_the_mean_size": 6.0, "mean_absolute_difference_in_changes_between_members_as_percent_of_their_mean_size": 3.5}, "LC-ωPBE-D3(BJ) against ωB97M-V": {"on_each_member's_sign": {"agree": 3, "disagree": 0}, "on_each_pair's_order": {"agree": 3, "disagree": 0}, "mean_difference": 1.43, "mean_absolute_difference_as_percent_of_the_mean_size": 2.4, "mean_absolute_difference_in_changes_between_members_as_percent_of_their_mean_size": 11.4}}}, {"quantity": "the product's shortest bond from the centre to that ligand, in Å", "methods_and_checks": ["B3LYP-D4 in C-PCM water, with no outer waters. Each species' form was chosen by ωB97M-V, allowing for outer waters, and so needn't be its lowest without them, or in another method."], "members": [{"member": "1-hydroxyethane-1,1-diphosphonate, as C₂H₄O₇P₂⁴⁻", "note": "In [Ru(C₂H₅O₇P₂)(OH)(H₂O)₃]⁻.", "B3LYP-D4": 2.018}, {"member": "ethylenediaminetetraacetate, as C₁₀H₁₂N₂O₈⁴⁻", "note": "In [Ru(C₁₀H₁₂N₂O₈)(H₂O)]⁻.", "B3LYP-D4": 1.998}, {"member": "pyrophosphate, as P₂O₇⁴⁻", "note": "In [Ru(P₂O₇)(H₂O)₄]⁻.", "B3LYP-D4": 1.984}]}]}